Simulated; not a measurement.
{"formula": "K2Dy4Cu4Se9", "space_group": "C2/m", "property": "Bader charges", "method": {"name": "r²SCAN, with Bader's analysis of the density", "program": "our DFT code", "known_error": "In our tests on ten compounds of lanthanides with 4f in the core, our DFT code's charge on the lanthanide was 0.03 to 0.08 e higher than VASP's, and no other element's differed by more."}, "notes": ["Sites are numbered by element in the order of the structure's list, and are given only where an element's atoms differ by 0.05 e or more.", "A Bader charge is not an oxidation state: in a salt it's usually smaller, and in an alloy it also counts how the atoms share the space.", "Our own script averages the atoms' charges, and gives any maximum of the density on a bond between two like atoms of a non-metal or metalloid to those atoms.", "The remaining notes are on the crystal's structure and ground state.", "Dy is calculated as trivalent, with its 4f electrons held in the core, so their moment and levels are left out. Its PAW file is pslibrary's, regenerated with an added f projector that was set by agreement with VASP.", "r²SCAN puts Cu's and Ag's filled d levels too high, so such a compound's gap is typically 0.6 to 1.1 eV too narrow, and can close."], "values": {"mean_charges_e": {"K": 0.82, "Dy": 1.87, "Cu": 0.34, "Se": -1.16}, "charges_of_unlike_sites_e": {"Se1": -1.34, "Se2": -1.15, "Se3": -1.24, "Se4": -1.1, "Se5": -1.08}, "mean_basin_volumes_Å3": {"K": 20.6, "Dy": 16.2, "Cu": 14.6, "Se": 31.9}}, "structure": {"cell": {"a": 14.223, "b": 4.092, "c": 16.445, "beta": 109.27}, "sites": [["K", "4i", 0.0321, 0, 0.7683], ["Dy", "4i", 0.2329, 0, 0.604], ["Dy", "4i", 0.345, 0, 0.9443], ["Cu", "4i", 0.2408, 0, 0.2286], ["Cu", "4i", 0.4265, 0, 0.5293], ["Se", "2a", 0, 0, 0], ["Se", "4i", 0.1353, 0, 0.4236], ["Se", "4i", 0.3015, 0, 0.1046], ["Se", "4i", 0.3548, 0, 0.7776], ["Se", "4i", 0.3922, 0, 0.3703]], "relaxed_in": "r²SCAN", "starting_structure": "a calculated one from the Materials Project"}, "ground_state": {"method": "r²SCAN", "program": "our DFT code", "energy_above_hull_meV_per_atom": 5, "magnetic_order_without_4f_moments": "none"}, "run_times": {"this_property": ["Our DFT code, r²SCAN single point with Bader charges (19 atoms, 108 k-points): 34 s on 16 vCPUs (AMD EPYC)."]}}